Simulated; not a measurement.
{"formula": "ZnCoF5", "space_group": "C2/c", "property": "phonon spectrum", "method": {"name": "harmonic phonons by finite displacements in r²SCAN+U", "program": "Our DFT code for the forces and phonopy 4.13 for the interpolation, with our own scripts for the force constants and sums", "known_error": "In our tests of r²SCAN, 11 of 136 crystals with a measured structure had an imaginary mode, and in 7 crystals whose lowest mode was at 20i to 73i cm⁻¹, VASP's lay within 9 cm⁻¹ of it."}, "notes": ["The force constants are from frozen waves at 6 distinct wavevectors, on a superlattice that is at least 10 Å across.", "The LO–TO splitting is from Born charges and ε∞ found by perturbation theory in our DFT code with PBEsol+U, on the crystal as relaxed in PBEsol+U, with a U of 3.32 eV on Co, so the longitudinal modes and the highest frequency are less sure than the rest.", "The optical frequencies at Γ are without the shift of the longitudinal modes.", "The zone's boundary is listed only where a wave doubles the cell.", "The dispersion's lines are in the reciprocal axes of the conventional cell, and run from Γ up to the wave that doubles the primitive cell. A point with * is interpolated, which is least sure for the lowest branches, and can make a real mode imaginary. At ζ = 0 the longitudinal modes have their shift for that direction.", "A negative frequency is an imaginary one.", "Wavevectors q are in the reciprocal axes of the conventional cell.", "The remaining notes are on the crystal's structure and ground state.", "In our tests on five chlorides and bromides, the gap in r²SCAN with a U was up to 1.5 eV too narrow. We have tested no fluoride, whose gap may be several eV too narrow.", "r²SCAN+U can choose the wrong magnetic order, or give one to a crystal that really has none."], "caution": "Some of these results are doubtful; see the notes after them.", "structure": {"cell": {"a": 8.427, "b": 6.114, "c": 7.343, "beta": 116.22}, "sites": [["Zn", "4e", 0, 0.4689, 0.25], ["Co", "4a", 0, 0, 0], ["F", "4e", 0, 0.1224, 0.25], ["F", "8f", 0.0297, 0.3057, 0.9587], ["F", "8f", 0.2399, 0.0445, 0.6351]], "relaxed_in": "r²SCAN+U (U = 2.3 eV on Co)", "starting_structure": "a calculated one from the Materials Project"}, "values": {"has_imaginary_modes": true, "most_imaginary_frequency_cm-1": -45, "most_imaginary_at": "q = (1/2, 1/2, 0)", "highest_frequency_cm-1": 679, "optical_frequencies_at_gamma_cm-1": [47, 50, 72, 93, 102, 122, 127, 145, 148, 158, 163, 166, 190, 210, 211, 211, 212, 230, 244, 245, 253, 266, 279, 281, 290, 310, 320, 321, 389, 443, 444, 445, 464, 475, 498, 572, 595, 602, 608], "highest_longitudinal_frequency_at_gamma_cm-1": 679, "frequencies_at_zone_boundary_cm-1": {"q = (1/2, 1/2, 0)": [-45, 30, 75, 86, 91, 102, 116, 126, 135, 141, 147, 153, 158, 173, 178, 179, 193, 193, 200, 222, 223, 232, 234, 261, 274, 282, 294, 305, 318, 318, 329, 389, 410, 432, 470, 503, 505, 521, 568, 588, 608, 645], "q = (1, 0, 0)": [-21, 64, 70, 72, 97, 104, 105, 110, 123, 149, 155, 155, 169, 175, 191, 197, 197, 208, 209, 211, 223, 226, 241, 247, 270, 273, 284, 288, 298, 345, 354, 392, 443, 444, 477, 485, 500, 532, 582, 583, 595, 601], "q = (0, 0, 1/2)": [41, 41, 73, 73, 82, 82, 100, 100, 113, 113, 136, 136, 160, 160, 166, 166, 215, 215, 236, 236, 246, 246, 247, 247, 266, 266, 290, 290, 317, 317, 359, 359, 448, 448, 474, 474, 483, 483, 604, 604, 615, 615], "q = (1/2, 1/2, 1/2)": [48, 48, 61, 93, 103, 105, 108, 116, 127, 139, 147, 150, 157, 161, 179, 186, 196, 199, 219, 225, 231, 237, 249, 258, 264, 272, 287, 291, 316, 319, 361, 362, 418, 437, 470, 481, 522, 522, 585, 588, 618, 618], "q = (1, 0, 1/2)": [54, 54, 90, 90, 105, 105, 122, 122, 143, 143, 150, 150, 159, 159, 194, 194, 201, 201, 215, 215, 224, 224, 237, 237, 257, 257, 306, 306, 325, 325, 359, 359, 443, 443, 477, 477, 514, 514, 589, 589, 605, 605]}, "dispersion_cm-1": {"(ζ, 0, 0)": {"ζ = 0": [0, 0, 0, 47, 52, 73, 93, 102, 122, 128, 146, 148, 158, 163, 166, 190, 210, 211, 211, 230, 244, 245, 253, 253, 266, 279, 281, 300, 310, 321, 321, 389, 443, 445, 447, 464, 475, 499, 595, 602, 608, 679], "ζ = 1/2*": [22, 45, 46, 64, 85, 95, 95, 107, 128, 152, 154, 155, 162, 167, 170, 180, 185, 211, 219, 220, 223, 243, 248, 255, 266, 282, 284, 294, 311, 327, 336, 384, 444, 446, 456, 473, 500, 523, 572, 597, 599, 646], "ζ = 1": [-21, 64, 70, 72, 97, 104, 105, 110, 123, 149, 155, 155, 169, 175, 191, 197, 197, 208, 209, 211, 223, 226, 241, 247, 270, 273, 284, 288, 298, 345, 354, 392, 443, 444, 477, 485, 500, 532, 582, 583, 595, 601]}, "(0, ζ, 0)": {"ζ = 0": [0, 0, 0, 47, 50, 73, 93, 102, 122, 127, 145, 157, 158, 166, 189, 201, 210, 211, 212, 227, 230, 244, 245, 253, 266, 281, 281, 290, 316, 321, 321, 401, 443, 445, 445, 464, 498, 543, 572, 595, 608, 628], "ζ = 1/2*": [-45, 69, 70, 90, 92, 102, 119, 121, 127, 139, 148, 155, 166, 170, 170, 177, 197, 202, 207, 220, 226, 233, 248, 255, 259, 261, 276, 313, 318, 325, 340, 394, 412, 456, 463, 470, 520, 542, 577, 602, 602, 607], "ζ = 1": [-21, 64, 70, 72, 97, 104, 105, 110, 123, 149, 155, 155, 169, 175, 191, 197, 197, 208, 209, 211, 223, 226, 241, 247, 270, 273, 284, 288, 298, 345, 354, 392, 443, 444, 477, 485, 500, 532, 582, 583, 595, 601]}, "(0, 0, ζ)": {"ζ = 0": [0, 0, 0, 47, 68, 73, 93, 102, 122, 132, 148, 151, 158, 163, 166, 202, 210, 211, 211, 215, 241, 244, 245, 253, 266, 279, 281, 310, 320, 321, 330, 389, 443, 445, 464, 475, 475, 509, 595, 602, 608, 619], "ζ = 1/4*": [13, 43, 57, 59, 75, 76, 93, 100, 117, 121, 141, 148, 154, 161, 167, 185, 205, 218, 224, 229, 240, 245, 250, 255, 266, 274, 279, 308, 311, 322, 340, 379, 445, 449, 465, 475, 477, 500, 599, 604, 610, 618], "ζ = 1/2": [41, 41, 73, 73, 82, 82, 100, 100, 113, 113, 136, 136, 160, 160, 166, 166, 215, 215, 236, 236, 246, 246, 247, 247, 266, 266, 290, 290, 317, 317, 359, 359, 448, 448, 474, 474, 483, 483, 604, 604, 615, 615]}}, "density_of_states": {"bin_width_cm-1": 40, "percent_of_modes": [1, 7, 10, 12, 10, 12, 10, 7, 4, 2, 3, 6, 4, 2, 5, 5, 0], "percent_imaginary": 0.4}, "mean_frequency_cm-1": null, "zero_point_energy_meV_per_atom": null, "vibrational_entropy_J_per_K_mol_atoms": null, "isochoric_heat_capacity_J_per_K_mol_atoms": null}, "ground_state": {"method": "r²SCAN+U", "program": "our DFT code", "energy_above_hull_meV_per_atom": 33, "magnetic_order": "antiferromagnetic"}, "notes_on_the_results": {"notes": ["There are imaginary modes at 2 of the 6 wavevectors that were calculated. The lowest calculated mode is 45i cm⁻¹ at q = (1/2, 1/2, 0). It has 38% of its kinetic energy on F, 37% on Zn and 25% on Co, and moves the atoms mostly along c. F moves furthest. So the crystal would distort at 0 K, unless zero-point motion prevents it. Heat can make such a structure stable, which harmonic phonons can't show.", "The sums over the modes don't count as values, since they need every mode to be real. With every imaginary mode, which is 0.4% of all, taken as a real one of the same size, the sums over the zone give a mean frequency of 272 cm⁻¹, a zero-point energy of 50.6 meV per atom, and at 298 K an entropy of 25.6 and a heat capacity of 21.0 J/(K·mol of atoms). The lowest gap in the spectrum runs from 401 to 410 cm⁻¹.", "The forces are those of its calculated antiferromagnetic order at 0 K."]}, "run_times": {"this_property": ["Our DFT code, r²SCAN+U single point, 108 runs (spin-polarised): from 18 s (28 atoms, 72 k-points) to 81 s (56 atoms, 36 k-points) on 16 vCPUs (AMD EPYC), summing to 91 min.", "Our DFT code, PBEsol+U single point, 2 runs (28 atoms, 30 k-points, spin-polarised): 14 to 15 s each on 4 vCPUs (AMD EPYC).", "Our DFT code, PBEsol+U single point (28 atoms, 120 k-points, spin-polarised): 18 s on 16 vCPUs (AMD EPYC).", "Our DFT code, PBEsol+U search for the lowest filling of the orbitals (28 atoms, 8 k-points, spin-polarised, light settings): 54 s on 4 vCPUs (AMD EPYC).", "Our DFT code, PBEsol+U relaxation (28 atoms, 30 k-points, spin-polarised, 6 steps): 15 s on 16 vCPUs (AMD EPYC).", "Our DFT code, PBEsol+U single point with band energies, 3 runs (28 atoms, 120 k-points, spin-polarised): from 18 s (bands at 15 k-points) to 35 s (bands at 86 k-points) on 16 vCPUs (AMD EPYC), summing to 74 s.", "Our DFT code, PBEsol+U DFPT permittivity and Born charges with their ground state (28 atoms, 48 k-points, further k-points of its own for the field's response, spin-polarised): 96 s on 16 vCPUs (AMD EPYC).", "phonopy, phonon spectrum and thermal properties from given force constants (14 atoms): 6 s on 4 vCPUs (AMD EPYC).", "phonopy, phonon density of states from given force constants (14 atoms): 3 s on 4 vCPUs (AMD EPYC).", "phonopy, phonon dispersion from given force constants (14 atoms): 1 s on 4 vCPUs (AMD EPYC).", "Together these used 25 vCPU-hours."]}}